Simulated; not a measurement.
{"formula": "AuGa4S7", "space_group": "Pmn2_1", "property": "relaxed structure and formation energy", "method": {"name": "r²SCAN+rVV10", "program": "dft"}, "notes": ["A learned potential took the relaxation's first steps, and DFT finished it. No distortion of lower symmetry was looked for, except any that an order of spins or orbitals brings, so the crystal may be unstable against one.", "The values with spin–orbit coupling rest on a further run, with no atom moved and the spins started along c. All the others leave it out.", "The hull is built from a list of measured and predicted phases of these elements, in the same method. Most of those were relaxed by a learned potential and then loosely by DFT, which in a few left the potential's cell as it was.", "In our tests the cohesive energies of 22 transition metals missed by 0.4 eV per atom on average, and a compound carries its elements' errors in proportion.", "A label such as Ga1 counts that element's sites, in the structure's order.", "The formation energy is relative to fcc Au, α-Ga and orthorhombic S₈.", "Our list of phases has no other structure of this formula, so none was compared.", "Its gap is called direct or indirect in the zone of the magnetic cell, which is twice as large as the crystal's primitive cell and folds its bands.", "r²SCAN+rVV10 can choose the wrong magnetic order, or give one to a crystal that really has none."], "caution": "Some of these results are doubtful; see the notes after them.", "structure": {"cell": {"a": 14.37, "b": 6.581, "c": 6.122}, "sites": [["Au", "2a", 0, 0.1443, 0], ["Ga", "4b", 0.1284, 0.6692, 0.1243], ["Ga", "4b", 0.2453, 0.8288, 0.6], ["S", "2a", 0, 0.7921, 0.9485], ["S", "4b", 0.119, 0.6658, 0.4853], ["S", "4b", 0.1334, 0.3538, 0.9606], ["S", "4b", 0.244, 0.1607, 0.4784]], "relaxed_in": "r²SCAN+rVV10", "before_relaxation": {"source": "a calculated one from the Alexandria database", "space_group": "Pmn2_1", "cell": {"a": 14.528, "b": 6.66, "c": 6.246}, "sites": [["Au", "2a", 0, 0.1498, 0], ["Ga", "4b", 0.1277, 0.6709, 0.1222], ["Ga", "4b", 0.2439, 0.8293, 0.598], ["S", "2a", 0, 0.7965, 0.9487], ["S", "4b", 0.1172, 0.6677, 0.4808], ["S", "4b", 0.135, 0.3547, 0.9619], ["S", "4b", 0.245, 0.1602, 0.4745]]}}, "values": {"formation_energy_eV_per_atom": -0.561, "energy_above_hull_meV_per_atom": 133, "cohesive_energy_eV_per_atom": 3.68, "band_gap_eV": 0.17, "gap_is_direct": true, "least_direct_gap_eV": 0.17, "density_g_per_cm3": 4.02, "volume_Å3_per_atom": 24.12, "magnetic_order": "antiferromagnetic", "kind_of_order_is_decided_in_this_method": true, "net_moment_μB_per_formula_unit": 0.0, "formation_energy_with_spin_orbit_eV_per_atom": -0.561, "band_gap_with_spin_orbit_eV": 0.15, "dimensions_of_bonding": 3, "is_polar": true, "nearest_neighbours_Å": {"Ga–S": 2.21, "Au–S": 2.34}, "neighbours": {"Au": "3 S (1 at 2.34 and 2 at 2.37 Å) [AuS₃, with angles of 108 and 124°]", "Ga1 and Ga2": "4 S at 2.21 to 2.33 Å [GaS₄ tetrahedron, angles 98 to 116°]", "S1 and S3": "2 Ga at 2.28 to 2.31 Å and 1 Au at 2.34 to 2.37 Å", "S2": "2 Ga at 2.21 and 2.22 Å (105° apart)", "S4": "3 Ga (1 at 2.31, 1 at 2.32 and 1 at 2.33 Å)"}, "shortest_distances_of_other_pairs_Å": {"Ga–Ga": 3.52, "Au–Ga": 3.71}, "lowest_mixture_of_other_formulas": [{"formula": "Ga2S3", "space_group": "Cc", "share_of_atoms": 0.833, "formation_energy_eV_per_atom": -0.816, "structure_is_from": "the Materials Project"}, {"formula": "AuS", "space_group": "C2/m", "share_of_atoms": 0.167, "formation_energy_eV_per_atom": -0.089, "structure_is_from": "our own calculations"}], "energy_above_that_mixture_meV_per_atom": 133}, "notes_on_the_results": {"notes": ["Through its 3 S, Au shares corners with 6 Ga. Through its 4 S, Ga1 shares corners with 2 Au and 5 Ga (Ga–S–Ga 105 to 110°). Through its 4 S, Ga2 shares corners with 1 Au and 6 Ga (Ga–S–Ga 105 to 110°).", "Spin–orbit coupling changes the gap by at most a third, and on average narrows the direct gaps by under a third of the least one, so the bands are taken not to be inverted by it. Its band edges weren't searched for again with spin–orbit coupling, so its gap with that may be too wide.", "In r²SCAN+rVV10, a gap as narrow as this crystal's is often half the real one, or less."], "on_the_method": {"known_error": "On compounds with a large volume per atom in our tests, it missed measured formation enthalpies by 0.06 eV per atom and volumes by 1.7% on average. Its competing phases and elements may have used any of our builds. Put on one zero, their energies agreed within 0.13 meV per atom in nine of ten, but about one magnetic run in fifty ended in another state."}}, "run_times": {"relaxation_and_ground_state": ["The learned potential PET-MAD, first guess at the structure, which DFT may not use (24 atoms): 13 s on 4 vCPUs (AMD EPYC).", "r²SCAN+rVV10 single point, 15 runs: from 11 s (24 atoms, 60 k-points, light settings) to 86 s (48 atoms, 84 k-points, spin-polarised) on 16 vCPUs (AMD EPYC), summing to 8.6 min.", "r²SCAN+rVV10 relaxation (24 atoms, 72 k-points, spin-polarised, 7 steps): 76 s on 16 vCPUs (AMD EPYC).", "r²SCAN+rVV10 single point with band energies, 4 runs (48 atoms, spin-polarised): from 43 s (12 k-points, bands at 15 k-points) to 4.0 min (84 k-points, bands at 55 k-points) on 16 vCPUs (AMD EPYC), summing to 9.9 min.", "r²SCAN+rVV10+SOC single point with band energies (48 atoms, 12 k-points, bands at 15 k-points): 2.3 min on 16 vCPUs (AMD EPYC).", "Together these used 5.9 vCPU-hours."]}}